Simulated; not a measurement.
{"formula": "Na2CaCdSb2", "space_group": "Pmc2_1", "property": "orbital make-up of the electronic states", "method": {"name": "r²SCAN+rVV10, with Löwdin's projections of the states", "program": "our DFT code", "known_error": "In our tests on 61 crystals, our DFT code and VASP agreed within 0.05 eV on a centre and 1 point on a share nine times in ten, but another choice of orbitals often changes a share by 10 to 60% of itself, and typically moves a centre by 0.1 eV, or by 0.3 for an early metal's d and 0.7 for a metal's p."}, "notes": ["Our DFT code projects the states on free atoms' orbitals, made orthogonal by Löwdin's method, and our own script averages over energy, so counts and shares are approximate.", "A shell's centre is the mean energy of the middle 80% of its filled states, over all its element's atoms, and its marks are the means around their 10% and 90% points. Its count includes its share of the bonds, so a formally empty shell has one too.", "In our tests against measurement (in arXiv:1505.05245 and arXiv:2007.11150), r²SCAN put the d states of Zn and Cd 1.6 to 3.2 eV too high.", "Energies are from the valence-band top, and states are counted down to −17 eV. A shell may have gaps between its marks, so its centre is a mean and needn't be a level. Weight in a distant band can pull a mark far out, and the centre too.", "The shares of the highest filled and the lowest empty state are means over any states that are degenerate with them. Those within 0.3 eV can differ, since a flatter band nearby can outweigh that state.", "The empty d shell of Ca is projected on for the shares, and not for the counts.", "The d shell of Ca is wide enough to take in part of the neighbours' states, so its weight in the filled states can be too high.", "These states are calculated without spin–orbit coupling, which would split Sb 5p.", "The remaining notes are on the crystal's structure and ground state.", "Without spin–orbit coupling, a narrow gap in r²SCAN+rVV10 of a compound of Sb, Te, Hg or Tl can be too wide as well as too narrow.", "With spin–orbit coupling a gap in r²SCAN+rVV10 is usually too narrow, so it needn't be nearer the real one than the gap without."], "caution": "Some of these results are doubtful; see the notes after them.", "values": {"filled_shells": {"Cd 4d": {"electrons_per_atom": 10.0, "centre_eV": -9.02, "lower_mark_eV": -9.6, "upper_mark_eV": -8.4}, "Sb 5s": {"electrons_per_atom": 1.8, "centre_eV": -8.89, "lower_mark_eV": -9.7, "upper_mark_eV": -6.4}, "Sb 5p": {"electrons_per_atom": 4.8, "centre_eV": -1.82, "lower_mark_eV": -3.7, "upper_mark_eV": -0.7}}, "shares_within_0.3_eV_of_the_valence_band_top_percent": {"Sb 5p": 89, "Ca 3d": 6, "Cd 4d": 2, "the rest": 3}, "shares_within_0.3_eV_of_the_conduction_band_bottom_percent": {"Sb 5p": 16, "Ca 3d": 15, "Sb 5s": 3, "the rest": 66}, "shares_of_the_highest_filled_state_percent": {"Sb 5p": 93, "Ca 3d": 3, "Cd 4d": 2, "the rest": 2}, "shares_of_the_lowest_empty_state_percent": {"Sb 5s": 23, "Ca 3d": 18, "Sb 5p": 8, "the rest": 50}}, "structure": {"cell": {"a": 4.657, "b": 9.086, "c": 7.797}, "sites": [["Na", "2a", 0, 0.1702, 0], ["Na", "2b", 0.5, 0.079, 0.3196], ["Ca", "2a", 0, 0.4423, 0.3729], ["Cd", "2b", 0.5, 0.3123, 0.7124], ["Sb", "2a", 0, 0.1558, 0.6022], ["Sb", "2b", 0.5, 0.3806, 0.088]], "relaxed_in": "r²SCAN+rVV10", "starting_structure": "a calculated one, made by putting other elements into a structure from the Materials Project or the Crystallography Open Database and relaxing it with the learned potential PET-OMat"}, "ground_state": {"method": "r²SCAN+rVV10", "program": "our DFT code", "energy_above_hull_meV_per_atom": 0, "magnetic_order": "none"}, "notes_on_the_results": {"notes": ["The rest of the states lies in shells that aren't named, such as most elements' outer s, or in no orbital, as between the atoms. At the conduction-band bottom it is so large that the named shells are a poor description. Most metals' empty p shells aren't projected on, so their neighbours' counts and shares take in part of that weight."]}, "run_times": {"this_property": ["Our DFT code, r²SCAN+rVV10 single point with density of states, 2 runs (12 atoms, 112 k-points, 504-point k-mesh for the density of states): 40 to 45 s each on 16 vCPUs (AMD EPYC).", "Of these, the runs added for the analysis of the shells (methods run: r²SCAN+rVV10) used 11 vCPU-minutes.", "Of these, the runs added for the analysis of the band edges (methods run: r²SCAN+rVV10) used 12 vCPU-minutes.", "A calculation may also rest on runs that weren't added for it."]}}